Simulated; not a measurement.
{"formula": "Sn3SeS3", "space_group": "P2_1/m", "property": "relaxed structure and formation energy", "method": {"name": "r²SCAN+rVV10", "program": "dft", "known_error": "On layered crystals in our tests, it missed measured formation enthalpies by 0.08 eV per atom and volumes by 1.9% on average. Its competing phases and elements may have used any of our builds. Put on one zero, their energies agreed within 0.13 meV per atom in nine of ten, but about one magnetic run in fifty ended in another state."}, "notes": ["The values with spin–orbit coupling rest on a further run, with no atom moved. All the others leave it out.", "The hull is built from a list of measured and predicted phases of these elements, in the same method. Most of those were relaxed by a learned potential and then loosely by DFT, which in a few left the potential's cell as it was.", "A label such as Sn1 counts that element's sites, in the structure's order.", "The formation energy is relative to grey Sn, trigonal Se and orthorhombic S₈.", "Our list of phases has no other structure of this formula, so none was compared."], "caution": "Some of these results are doubtful; see the notes after them.", "values": {"formation_energy_eV_per_atom": -0.426, "energy_above_hull_meV_per_atom": 84, "cohesive_energy_eV_per_atom": 3.62, "band_gap_eV": 0.0, "states_at_fermi_level_per_eV_per_atom": 0.02, "unenhanced_sommerfeld_coefficient_mJ_per_K2_per_mol_of_atoms": 0.05, "density_g_per_cm3": 4.83, "volume_Å3_per_atom": 26.08, "magnetic_order": "none", "formation_energy_with_spin_orbit_eV_per_atom": -0.418, "band_gap_with_spin_orbit_eV": 0.0, "states_at_fermi_level_with_spin_orbit_per_eV_per_atom": 0.02, "dimensions_of_bonding": 2, "is_polar": false, "nearest_neighbours_Å": {"Sn–S": 2.54, "Sn–Se": 2.64}, "neighbours": {"Sn1": "3 S (1 at 2.67 and 2 at 3.10 Å) and 2 Se at 2.78 Å", "Sn2": "5 S (1 at 2.54, 2 at 2.56 and 2 at 2.67 Å) and 1 Se at 2.64 Å [SnS₅Se octahedron, angles 85 to 95°]", "Sn3": "3 S (2 at 2.55 and 1 at 2.89 Å, the nearest two 96° apart) and 1 Se at 3.12 Å [SnS₃Se, with angles of 90, 91, 96 and 178°; 2 more Se at 3.73 Å]", "Se": "4 Sn (1 at 2.64, 2 at 2.78 and 1 at 3.12 Å)", "S1": "4 Sn (2 at 2.55 and 2 at 3.10 Å, the nearest two 96° apart)", "S2": "3 Sn (2 at 2.56 and 1 at 2.67 Å)", "S3": "4 Sn (1 at 2.54, 2 at 2.67 and 1 at 2.89 Å)"}, "shortest_distances_of_other_pairs_Å": {"Sn–Sn": 3.53}, "lowest_mixture_of_other_formulas": [{"formula": "Sn2S3", "space_group": "Pnma", "share_of_atoms": 0.714, "formation_energy_eV_per_atom": -0.523, "structure_is_from": "the Materials Project"}, {"formula": "SnSe", "space_group": "Pnma", "share_of_atoms": 0.286, "formation_energy_eV_per_atom": -0.478, "structure_is_from": "the Materials Project"}], "energy_above_that_mixture_meV_per_atom": 84}, "structure": {"cell": {"a": 9.142, "b": 3.786, "c": 10.773, "beta": 101.72}, "sites": [["Sn", "2e", 0.0626, 0.25, 0.139], ["Sn", "2e", 0.6537, 0.25, 0.6153], ["Sn", "2e", 0.6344, 0.25, 0.1332], ["Se", "2e", 0.7164, 0.25, 0.8657], ["S", "2e", 0.1806, 0.25, 0.7977], ["S", "2e", 0.1585, 0.25, 0.3907], ["S", "2e", 0.5499, 0.25, 0.3775]], "relaxed_in": "r²SCAN+rVV10", "before_relaxation": {"source": "a calculated one from the Alexandria database", "space_group": "P2_1/m", "cell": {"a": 8.847, "b": 3.906, "c": 11.095, "beta": 91.95}, "sites": [["Sn", "2e", 0.1242, 0.25, 0.1444], ["Sn", "2e", 0.6354, 0.25, 0.6141], ["Sn", "2e", 0.6656, 0.25, 0.1379], ["Se", "2e", 0.633, 0.25, 0.864], ["S", "2e", 0.1325, 0.25, 0.8601], ["S", "2e", 0.1736, 0.25, 0.3926], ["S", "2e", 0.5796, 0.25, 0.3824]]}}, "notes_on_the_results": {"notes": ["DFT reaches this structure both by itself and after a learned potential has taken the relaxation's first steps. No distortion of lower symmetry was looked for, except any that an order of spins or orbitals brings, so the crystal may be unstable against one.", "The states at the Fermi level are averaged over about 0.1 eV. Its bands overlap so little that this average may be what gives it most of them, so they and the Sommerfeld coefficient are only rough.", "The crystal's relaxation moved far from the starting structure.", "Through its 2 Se and 3 S, Sn1 shares edges with 5 Sn, and corners with 4 Sn (Sn–Se/S–Sn 109 to 149°). Through its 1 Se and 5 S, Sn2 shares edges with 6 Sn, and corners with 4 Sn (Sn–S/Se–Sn 110 to 154°). Through its 1 Se and 3 S, Sn3 shares an edge with 1 Sn, and corners with 10 Sn (Sn–S/Se–Sn 96 to 154°).", "The strongest bonds, judged by their lengths, form layers, and the shortest contact between those is Sn–S at 3.10 Å.", "No moments survive from a start with parallel spins.", "It has no gap, as the valence and conduction bands overlap, by at least 0.03 eV.", "With spin–orbit coupling it has no gap, as the valence and conduction bands overlap by at least 0.02 eV. Without it there is none, as they overlap by at least 0.03 eV. The two overlaps come from different k-points, so a change in them needn't all be the coupling's.", "Its bands, in r²SCAN+rVV10, touch or overlap only slightly, and that functional can close a real gap."]}, "run_times": {"relaxation_and_ground_state": ["The learned potential PET-MAD, first guess at the structure, which DFT may not use (14 atoms): 16 s on 4 vCPUs (AMD EPYC).", "r²SCAN+rVV10 single point, 2 runs (14 atoms, spin-polarised): 19 s (30 k-points) and 20 s (24 k-points) on 4 vCPUs (AMD EPYC).", "r²SCAN+rVV10 single point, 2 runs (14 atoms, 96 k-points, light settings): 8 s and 11 s (spin-polarised) on 16 vCPUs (AMD EPYC).", "r²SCAN+rVV10 relaxation, 4 runs (14 atoms): from 7 s (48 k-points, 6 steps) to 48 s (100 k-points, 13 steps) on 16 vCPUs (AMD EPYC), summing to 1.7 min.", "r²SCAN+rVV10 single point with band energies, 3 runs (14 atoms, 120 k-points): from 10 s (bands at 21 k-points) to 25 s (bands at 196 k-points) on 16 vCPUs (AMD EPYC), summing to 46 s.", "r²SCAN+rVV10 single point with density of states (14 atoms, 70 k-points, 560-point k-mesh for the density of states): 25 s on 16 vCPUs (AMD EPYC).", "r²SCAN+rVV10+SOC single point with density of states (14 atoms, 70 k-points, 560-point k-mesh for the density of states): 5.5 min on 16 vCPUs (AMD EPYC).", "r²SCAN+rVV10+SOC single point with band energies (14 atoms, 70 k-points, bands at 14 k-points): 19 s on 16 vCPUs (AMD EPYC).", "Together these used 2.5 vCPU-hours."]}}